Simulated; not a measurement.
{"formula": "Y3Pt12Zn", "space_group": "P4/mmm", "property": "Bader charges", "method": {"name": "r²SCAN, with Bader's analysis of the density", "program": "our DFT code", "known_error": "In our tests on over 100 crystals, our DFT code's and VASP's mean charges of an element differed by 0.01 e in the median, and by about 0.3 e at most, in perchlorates, where our DFT code's match a calculation with all the electrons."}, "notes": ["Sites are numbered by element in the order of the structure's list, and are given only where an element's atoms differ by 0.05 e or more.", "A Bader charge is not an oxidation state: in a salt it's usually smaller, and in an alloy it also counts how the atoms share the space.", "Our own script averages the atoms' charges, and gives any maximum of the density on a bond between two like atoms of a non-metal or metalloid to those atoms.", "Electrons between the atoms, as in an electride, count as an atom's unless the density has a maximum there.", "The values leave out spin–orbit coupling."], "structure": {"cell": {"a": 4.06, "c": 16.102}, "sites": [["Y", "1a", 0, 0, 0], ["Y", "2g", 0, 0, 0.2573], ["Pt", "1c", 0.5, 0.5, 0], ["Pt", "1d", 0.5, 0.5, 0.5], ["Pt", "2h", 0.5, 0.5, 0.2575], ["Pt", "4i", 0, 0.5, 0.1286], ["Pt", "4i", 0, 0.5, 0.3867], ["Zn", "1b", 0, 0, 0.5]], "relaxed_in": "r²SCAN", "starting_structure": "a calculated one from the Alexandria database"}, "values": {"mean_charges_e": {"Y": 1.8, "Pt": -0.51, "Zn": 0.78}, "charges_of_unlike_sites_e": {"Pt1": -0.62, "Pt2": -0.21, "Pt3": -0.61, "Pt4": -0.59, "Pt5": -0.44}, "mean_basin_volumes_Å3": {"Y": 12.1, "Pt": 18.3, "Zn": 10.0}}, "ground_state": {"method": "r²SCAN", "program": "our DFT code", "energy_above_hull_meV_per_atom": 6, "magnetic_order": "none"}, "run_times": {"this_property": ["Our DFT code, r²SCAN single point with Bader charges (16 atoms, 768 k-points): 42 s on 16 vCPUs (Intel Xeon)."]}}